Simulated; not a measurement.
{"formula": "EuNpN3", "space_group": "Imma", "property": "Bader charges", "method": {"name": "r²SCAN, with Bader's analysis of the density", "program": "our DFT code", "known_error": "In our tests on over 100 crystals, our DFT code's and VASP's mean charges of an element differed by 0.01 e in the median, and by about 0.3 e at most, in perchlorates, where our DFT code's match a calculation with all the electrons."}, "notes": ["A Bader charge is not an oxidation state: in a salt it's usually smaller, and in an alloy it also counts how the atoms share the space.", "Our own script averages the atoms' charges, and gives any maximum of the density on a bond between two like atoms of a non-metal or metalloid to those atoms.", "Electrons between the atoms, as in an electride, count as an atom's unless the density has a maximum there.", "The values leave out spin–orbit coupling.", "The remaining notes are on the crystal's structure and ground state.", "r²SCAN can make the volume of a compound of divalent Eu 5% too small. It also binds trivalent Eu too weakly, by about 0.6 eV for each Eu atom beyond its usual error, in our test against measurement.", "A partly filled 5f shell has several states in r²SCAN, and a calculation can end in one that is up to 0.1 eV per atom above the lowest, with another gap and another ranking of the magnetic orders. In our tests, r²SCAN's volumes for metals with moments on uranium, plutonium or americium ran from 6% too small to 15% too large.", "The ground state's moments on neptunium are the spins alone, without the orbital moments that spin–orbit coupling brings. The real moments on neptunium, and their order, may be quite different, and in many such metals they vanish.", "r²SCAN can give a metal moments that are too large, or that the real one lacks, and can choose the wrong order."], "caution": "The crystal's structure or ground state is in some doubt; see the notes after the results.", "structure": {"cell": {"a": 5.835, "b": 8.314, "c": 5.887}, "sites": [["Eu", "4e", 0, 0.25, 0.4861], ["Np", "4a", 0, 0, 0], ["N", "4e", 0, 0.25, 0.9011], ["N", "8g", 0.25, 0.0555, 0.25]], "relaxed_in": "r²SCAN", "starting_structure": "a calculated one, made by putting other elements into a structure from the Materials Project or the Crystallography Open Database and relaxing it with the learned potential PET-OMat"}, "values": {"mean_charges_e": {"Eu": 1.78, "Np": 2.35, "N": -1.38}, "mean_basin_volumes_Å3": {"Eu": 16.8, "Np": 14.2, "N": 13.4}}, "ground_state": {"method": "r²SCAN", "program": "our DFT code", "energy_above_hull_meV_per_atom": 67, "magnetic_order": "ferromagnetic"}, "notes_on_the_results": {"notes": ["The remaining notes are on the crystal's structure and ground state.", "Its Eu has a moment of about 6 μB, which marks it as trivalent, or nearly so. The real trivalent ion has no moment in its ground state, since its orbital moment, which is left out here, cancels its spin. r²SCAN also puts its one empty majority-spin 4f level at or just above the Fermi level, which closes any real gap or makes it far too narrow.", "r²SCAN puts europium's filled 4f states too high, which often closes a gap, and then makes its magnetic order unreliable. In that functional the crystal's electrons nearly fill whole bands, so the real one may well be a semiconductor. DFT can miss strong correlation in the 5f bands of neptunium, so the real states at the Fermi level may be quite different."]}, "run_times": {"this_property": ["Our DFT code, r²SCAN single point with Bader charges (10 atoms, 576 k-points, spin-polarised): 1.7 min on 16 vCPUs (Intel Xeon)."]}}